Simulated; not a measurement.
{"formula": "Na2SrEuF8", "space_group": "I-4m2", "property": "relaxed structure and formation energy", "method": {"name": "r²SCAN", "program": "dft", "known_error": "On oxides and halides in our tests, it missed measured formation enthalpies by 0.07 eV per atom and volumes by 1% on average. Its competing phases and elements may have used any of our builds. Put on one zero, their energies agreed within 0.13 meV per atom in nine of ten, but about one magnetic run in fifty ended in another state."}, "notes": ["A learned potential took the relaxation's first steps, and DFT finished it. No distortion of lower symmetry was looked for, except any that an order of spins or orbitals brings, so the crystal may be unstable against one.", "The hull is built from a list of measured and predicted phases of these elements, in the same method. Most of those were relaxed by a learned potential and then loosely by DFT, which in a few left the potential's cell as it was.", "A label such as Na1 counts that element's sites, in the structure's order.", "Our list of phases has no other structure of this formula, so none was compared.", "r²SCAN puts Eu's filled 4f levels too high, which narrows the gap of a compound of divalent Eu or closes it, and its volume can be 5% too small. It also binds trivalent Eu too weakly, by about 0.6 eV for each Eu atom beyond its usual error, in our test against measurement.", "Beside the open 4f shell of trivalent Ce, Eu or Yb, the gap in r²SCAN usually opens at the 4f levels, and was 4 to 8 times too narrow in our tests on five oxides.", "r²SCAN can choose the wrong magnetic order, or give one to a crystal that really has none."], "caution": "Some of these results are doubtful; see the notes after them.", "structure": {"cell": {"a": 5.5, "c": 11.174}, "sites": [["Na", "2a", 0, 0, 0], ["Na", "2c", 0, 0.5, 0.25], ["Sr", "2b", 0, 0, 0.5], ["Eu", "2d", 0, 0.5, 0.75], ["F", "16j", 0.2342, 0.2613, 0.8679]], "relaxed_in": "r²SCAN", "before_relaxation": {"source": "a calculated one from the Alexandria database", "space_group": "I-4m2", "cell": {"a": 5.625, "c": 11.297}, "sites": [["Na", "2a", 0, 0, 0], ["Na", "2c", 0, 0.5, 0.25], ["Sr", "2b", 0, 0, 0.5], ["Eu", "2d", 0, 0.5, 0.75], ["F", "16j", 0.2365, 0.2606, 0.869]]}}, "values": {"formation_energy_eV_per_atom": -3.381, "energy_above_hull_meV_per_atom": 16, "cohesive_energy_eV_per_atom": 4.48, "band_gap_eV": 0.06, "gap_is_direct": false, "least_direct_gap_eV": 0.21, "density_g_per_cm3": 4.3, "volume_Å3_per_atom": 14.08, "magnetic_order": "ferromagnetic", "kind_of_order_is_decided_in_this_method": false, "net_moment_μB_per_formula_unit": 5.0, "dimensions_of_bonding": 3, "is_polar": false, "nearest_neighbours_Å": {"Eu–F": 2.26, "Na–F": 2.43, "Sr–F": 2.46}, "neighbours": {"Na1": "8 F at 2.43 Å [NaF₈ cube]", "Na2": "8 F at 2.44 Å [NaF₈ cube]", "Sr": "8 F at 2.46 Å [SrF₈ cube]", "Eu": "8 F at 2.26 Å [EuF₈ cube]", "F": "1 Eu at 2.26 Å, 2 Na at 2.43 and 2.44 Å and 1 Sr at 2.46 Å"}, "shortest_distances_of_other_pairs_Å": {"Na–Sr": 3.89, "Na–Eu": 3.89, "Na–Na": 3.92, "Sr–Eu": 3.92}, "lowest_mixture_of_other_formulas": [{"formula": "NaEuF4", "space_group": "I4_1/amd", "share_of_atoms": 0.5, "formation_energy_eV_per_atom": -3.683, "structure_is_by_analogy": true}, {"formula": "SrF2", "space_group": "Fm-3m", "share_of_atoms": 0.25, "formation_energy_eV_per_atom": -4.24, "structure_is_from": "the Materials Project"}, {"formula": "NaF", "space_group": "Fm-3m", "share_of_atoms": 0.167, "formation_energy_eV_per_atom": -2.951, "structure_is_from": "the Materials Project"}, {"formula": "F2", "space_group": "C2/c", "share_of_atoms": 0.083, "formation_energy_eV_per_atom": -0.048, "structure_is_from": "the Materials Project"}], "energy_above_that_mixture_meV_per_atom": 16}, "notes_on_the_results": {"notes": ["Through its 8 F, each Na shares edges with 4 Na, 4 Sr and 4 Eu. Through its 8 F, Sr shares edges with 8 Na and 4 Eu. Through its 8 F, Eu shares edges with 8 Na and 4 Sr.", "The formation energy is relative to bcc Na, fcc Sr (ferromagnetic in r²SCAN, unlike the real metal; the moments lower that metal by about 8 meV per Sr atom), distorted bcc Eu (antiferromagnetic in r²SCAN) and F₂ molecules.", "Its Eu has a moment of about 6 μB, which marks it as trivalent, or nearly so. The real trivalent ion has no moment in its ground state, since its orbital moment, which is left out here, cancels its spin. r²SCAN also puts its one empty majority-spin 4f level at or just above the Fermi level, which closes any real gap or makes it far too narrow.", "The magnetic order is undecided, since the lowest states are too close to rank with confidence.", "A distortion to a lower symmetry shifts atoms by up to 0.03 Å, which is averaged out in the structure that is given. Before that averaging, Eu has 8 F (4 at 2.24 and 4 at 2.29 Å).", "The band gap is indirect, from Γ to the zone-boundary point k = (0.5, 0.5, 0). Both edges of the gap belong to the majority spin. The least direct gap within one spin lies at the zone-boundary point k = (0.5, 0.5, 0). Here k is in the reciprocal axes of the conventional cell."]}, "run_times": {"relaxation_and_ground_state": ["The learned potential PET-OMat, first guess at the structure, which DFT may not use (12 atoms): 12 s on 4 vCPUs (AMD EPYC).", "r²SCAN single point, 6 runs (spin-polarised): from 27 s (12 atoms, 147 k-points, light settings) to 3.4 min (24 atoms, 64 k-points, light settings) on 4 vCPUs (Intel Xeon), summing to 6.5 min.", "r²SCAN single point, 2 runs (spin-polarised): 57 s (24 atoms, 64 k-points, light settings) and 60 s (12 atoms, 600 k-points) on 16 vCPUs (Intel Xeon).", "r²SCAN relaxation (12 atoms, 245 k-points, spin-polarised, 5 steps): 49 s on 16 vCPUs (AMD EPYC).", "r²SCAN single point, 7 runs (24 atoms, spin-polarised): from 5 s (64 k-points, light settings) to 45 s (144 k-points) on 16 vCPUs, summing to 2.2 min.", "r²SCAN single point, 2 runs (12 atoms, spin-polarised, light settings): 30 s (75 k-points) and 39 s (128 k-points) on 4 vCPUs (Intel Xeon).", "r²SCAN relaxation, 4 runs (spin-polarised): from 40 s (24 atoms, 60 k-points, 6 steps) to 56 s (24 atoms, 120 k-points, 6 steps) on 16 vCPUs (Intel Xeon), summing to 3.1 min.", "r²SCAN single point with band energies, 2 runs (12 atoms, 600 k-points, spin-polarised): 32 s (bands at 8 k-points) and 54 s (bands at 195 k-points) on 16 vCPUs (Intel Xeon).", "Together these used 3.1 vCPU-hours."]}}